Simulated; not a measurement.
{"formula": "CoPdPt2", "space_group": "R-3m", "property": "magnetocrystalline anisotropy and orbital moments", "method": {"name": "r²SCAN with spin–orbit coupling, in the projected form, by second variation, summed by tetrahedra", "program": "dft", "known_error": "On 20 ferromagnetic metals in our tests, given their measured structures and orders, it had the measured easy direction for 16 and the anisotropy constant within a factor of two for 10, but another order can reverse its sign. r²SCAN has no unique form for spins that can tilt. On 60 random magnets with small cells, in the DFT code but with smearing, older PAW data and coarser k-meshes, the spin–orbit part in its multicollinear form, which we trust less, differed from the projected form's by a median of 21%, and had the other sign for 6. In the projected form, second variation came within 10% of self-consistent runs for 56 of the 58 of those that had both."}, "notes": ["The anisotropy field is 2K/M, the magnetic hardness is √(K/μ₀M²), and the bound on the energy product is for a coercivity as large as that field.", "With so heavy an element, second variation can be a third off a self-consistent result.", "The anisotropy is for 0 K, and includes the dipolar energy. We haven't tested the orbital moments against measurements.", "The remaining notes are on the crystal's structure and ground state.", "r²SCAN puts the magnetic metals Cr, Fe and Co too low in energy beside many of their compounds, so one that has been made can seem unstable, most of all where that element is among its competing phases.", "r²SCAN can give a metal moments that are too large, or that the real one lacks, and can choose the wrong order."], "structure": {"cell": {"a": 2.726, "c": 26.656}, "sites": [["Co", "3a", 0, 0, 0], ["Pd", "3b", 0, 0, 0.5], ["Pt", "6c", 0, 0, 0.2554]], "relaxed_in": "r²SCAN", "starting_structure": "a calculated one from the Alexandria database"}, "values": {"anisotropy_constant_MJ_per_m3": 10.1, "anisotropy_energy_meV_per_magnetic_atom": 3.6, "easy_axis": "c", "direction_is_clear_of_the_k_point_error": true, "anisotropy_field_T": 41, "magnetic_hardness_parameter": 5.77, "bound_on_the_energy_product_kJ_per_m3": 76, "spin_magnetisation_T": 0.62, "orbital_moments_μB": {"spins along c": {"Co": 0.112, "Pd": 0.039, "Pt": 0.055}, "spins along a": {"Co": 0.042, "Pd": 0.011, "Pt": 0.087}}}, "ground_state": {"method": "r²SCAN", "program": "dft", "energy_above_hull_meV_per_atom": 31, "magnetic_order": "ferromagnetic"}, "notes_on_the_results": {"notes": ["Spin–orbit coupling is added to the collinear state by second variation. In r²SCAN the spin moments within atomic spheres are Co 2.22, Pd 0.32, Pt 0.32 μB. The magnetic atoms are taken to be those of Co.", "The easy axis is c. Spins at right angles to it, along a, cost 3.60 meV per magnetic atom more, so K = 10.09 MJ/m³, to within about 0.34 from the k-points and how they are summed.", "In meV per magnetic atom, the energy along a less that along c is made of +3.54 from spin–orbit coupling in second variation with smearing, +0.11 from removing the smearing and −0.05 from the dipolar fields between the atoms (without a sample's shape). Half the change in each element's spin–orbit energy is Co +0.18, Pd −0.51, Pt +3.73. That splits what two elements cause together equally between them, and would add up to the first part if second order were exact.", "Orbital moments are means over a site's atoms, projected on orthogonalised (Löwdin) atomic orbitals, in second variation, and positive where parallel to the atom's spin.", "The dipolar part is summed over the spin density of the run without spin–orbit coupling. It leaves out each atom's field on itself, taking an atom to be all the points that lie nearest to it.", "In its projected form, r²SCAN sees the spin density only along the direction that is being tested, so a tilt of the spins away from that direction has no exchange field.", "The finest k-mesh has 6,272 points. The directions' energies are summed on it by tetrahedra, which have no smearing but converge more slowly with the k-mesh. The density, the spin and orbital moments and the elements' shares have a Gaussian smearing of 0.1 eV. The PAW data and the cutoff, of 627 eV, are the defaults of the DFT code.", "The remaining notes are on the crystal's structure and ground state.", "The crystal lies 31 meV per atom above another structure of this formula, one built by analogy with a form of CoNiPt₂, in space group P4/mmm."]}, "run_times": {"this_property": ["r²SCAN single point (4 atoms, 784 k-points, spin-polarised): 18 s on 4 vCPUs (Intel Xeon).", "NumPy and SciPy, dipolar sum over the spin density: 2 s on 4 vCPUs (Intel Xeon).", "r²SCAN single point with force-theorem magnetic anisotropy, continued from the converged state (4 atoms, 784 k-points, 6,272-point k-mesh for the non-self-consistent bands, spin-polarised): 1.8 min on 4 vCPUs (Intel Xeon).", "Together these used 8.4 vCPU-minutes."]}}